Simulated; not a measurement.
{"formula": "Mg3Co2In7", "space_group": "C2/c", "property": "Bader charges", "method": {"name": "r²SCAN, with Bader's analysis of the density", "program": "our DFT code", "known_error": "In our tests on over 100 crystals, our DFT code's and VASP's mean charges of an element differed by 0.01 e in the median, and by about 0.3 e at most, in perchlorates, where our DFT code's match a calculation with all the electrons."}, "notes": ["Sites are numbered by element in the order of the structure's list, and are given only where an element's atoms differ by 0.05 e or more.", "A Bader charge is not an oxidation state: in a salt it's usually smaller, and in an alloy it also counts how the atoms share the space.", "Our own script averages the atoms' charges, and gives any maximum of the density on a bond between two like atoms of a non-metal or metalloid to those atoms.", "Electrons between the atoms, as in an electride, count as an atom's unless the density has a maximum there.", "The remaining notes are on the crystal's structure and ground state.", "r²SCAN puts the magnetic metals Cr, Fe and Co too low in energy beside many of their compounds, so one that has been made can seem unstable, most of all where that element is among its competing phases.", "r²SCAN can give a metal moments that are too large, or that the real one lacks, and can choose the wrong order."], "values": {"mean_charges_e": {"Mg": 1.51, "Co": -1.06, "In": -0.34}, "charges_of_unlike_sites_e": {"In1": 0.03, "In2": -0.39, "In3": -0.27, "In4": -0.56}, "mean_basin_volumes_Å3": {"Mg": 7.9, "Co": 20.4, "In": 27.3}}, "structure": {"cell": {"a": 9.826, "b": 10.256, "c": 10.136, "beta": 91.39}, "sites": [["Mg", "4e", 0, 0.1857, 0.25], ["Mg", "8f", 0.2052, 0.446, 0.3024], ["Co", "8f", 0.2441, 0.2706, 0.8514], ["In", "4e", 0, 0.7709, 0.25], ["In", "8f", 0.0696, 0.3755, 0.023], ["In", "8f", 0.1206, 0.0756, 0.9835], ["In", "8f", 0.2346, 0.3373, 0.6057]], "relaxed_in": "r²SCAN", "starting_structure": "a guess, made by putting other elements into another crystal's structure, and relaxing or resizing it with learned potentials"}, "ground_state": {"method": "r²SCAN", "program": "our DFT code", "energy_above_hull_meV_per_atom": 36, "magnetic_order": "ferromagnetic"}, "run_times": {"this_property": ["Our DFT code, r²SCAN single point with Bader charges (24 atoms, 192 k-points, spin-polarised): 4.7 min on 16 vCPUs (Intel Xeon)."]}}